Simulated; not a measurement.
{"film": "amorphous Ga–Zn oxide (Ga:Zn = 5:1)", "defect": "one added H", "method": "Plane-wave PAW DFT in VASP 6.6.1, with the potentials In_d, Ga_d_GW, Zn, O and H, at 450 eV, in a periodic amorphous cell of about 72 metal atoms, made self-consistent at the one k-point (¼, ¼, ¼). Each run begins with a rough one in PBEsol, which in a charged cell gives a BRMIX warning, as it starts from neutral atoms. Every run is a single point at a structure that r²SCAN relaxed in our DFT code, in a cell that a learned potential had quenched. A defect's structure is a minimum from a search about one site. It needn't be the lowest there, nor its charge the stable one. The cell has one defect for about 100 O, and a uniform background cancels any charge. Its O are matched to the perfect film's by the least movement, which also names any vacant site, and a distance from the defect is from the nearest of that site and its H. r²SCAN and LAK are meta-GGAs, and HSE06 is a screened hybrid. A quadrupole coupling, as NMR sees it, is C_Q = eQV_zz/h, where V_zz is the largest principal value in size of the electric field gradient at the nucleus, with the atoms at rest and no spin. η is that tensor's asymmetry, from 0 to 1, and near 1 the sign of C_Q means little. Q is 2.85783 for ²H, −25.58 for ¹⁷O, 772 for ¹¹⁵In, 107 for ⁷¹Ga and 122 for ⁶⁷Zn, in mb (Pyykkö, Mol. Phys. 116, 1328, 2018), the last good to 8%. The cores are frozen, so their polarisation is left out. The atoms described are any H, any hydroxyl's O, the nearest metal to any H on metal and, where electrons are trapped, the nearby metal or pair of metals whose spheres gain most s electrons in r²SCAN. Beside an H, those must also match the metals that hold the electrons in our DFT code. If that leaves no O or no metal, the most changed one is added, which is that within 4 Å whose 1s level the defect moves most, up or down. In, Ga and Zn count as bonded to O within 2.65, 2.35 and 2.5 Å, and to H within 2.45, 2.2 and 2.25, and H to O within 1.3.", "film's_making": "The film is modelled by 8 cubic, periodic and stoichiometric cells of 174 atoms, with no surface and no hydrogen of their own. A learned potential cooled each from a melt, at 10 K/ps from 1,900 to 700 K, at no pressure. r²SCAN relaxed the cells to zero pressure, though a cube keeps a shear stress of about 1 GPa, and aged them: it put a vacancy (neutral, and +2) or a proton at each O, or a hydride beside each metal atom, relaxed, undid that and relaxed again, and kept any form that was over 0.04 eV lower with no O–O or metal–metal bond. A wider search can still find lower ones. A sputtered or ALD film isn't made so, and its structure may differ.", "known_errors": "Against PySCF's r²SCAN with all electrons in 11 small molecules, the gradients at In, Ga and Zn were on average 10 to 12% too small with the usual potentials, and 2 to 4% with semicore ones, which free the next s and p shells. With either they were about 4% too small at O, and 3% too large at H. In four cells of amorphous InGaZnO₄, semicore potentials raised In's by 10%, Ga's by 9% and Zn's by 4%. No value here is corrected for that. In five defects' cells with the usual potentials, a cutoff of 600 eV or four k-points moved an element's in r²SCAN by under 1% on average. No larger cell was tried, and no second code has repeated a film.", "lab_check": "Against seven measured couplings of Zn, Ga and O in crystalline oxides and hydroxides, r²SCAN's median miss was 20%, which misses our bar of 15%, LAK's 20% and HSE06's 18%. r²SCAN's were 20 to 26% too small at three Ga, 43% at the one Zn, and up to 17% too large at three O. With semicore potentials, which we tried afterwards, its median miss was 18%. We found none at In or H, or in a film.", "series": "Quadrupole couplings: added H atoms in amorphous Ga–Zn oxide (Ga:Zn = 5:1)", "cell": {"name": "cell 4, site 165", "atoms_with_no_defect": "Ga60 Zn12 O102", "side_Å": 12.78, "film's_density_g/cm³": 5.2}, "charge": "−1", "hydrogen_is": "a hydroxyl", "atoms_within_4_Å_of_the_defect_or_described_below,_by_their_numbers_in_this_cell,_xyz_in_Å": "H 174: 0.00 0.00 0.00; O 95: -0.10 -0.36 0.90; O 165: 1.22 1.41 -0.30; Ga 40: 1.55 0.49 1.54; O 75: 0.16 -1.85 -1.30; O 89: -1.66 1.54 -0.35; Zn 67: -2.27 0.14 1.04; Ga 30: -0.74 -2.39 0.28; Ga 28: -0.14 2.62 -0.46; Ga 33: 1.95 -2.25 -0.92; O 103: -2.13 -1.85 1.41; O 160: 0.98 -2.91 0.81; O 153: 0.69 1.86 2.66; Ga 32: -0.95 -1.59 -2.76; Ga 5: -2.52 1.09 -1.92; O 79: -1.45 0.17 -3.11; Ga 43: 2.91 1.81 -1.00; O 159: 3.39 0.91 0.79; O 84: -2.40 -2.22 -1.64; O 127: -2.03 0.31 3.13; Ga 11: -1.72 -1.53 3.17; Ga 14: -1.03 1.77 3.38; O 134: 2.72 -1.36 -2.55; Ga 20: 2.76 -0.84 3.18", "about_this_form": ["Its H is bonded as at charge +1, and metals nearby trap the two further electrons. Except in Ga-rich films with no In, such forms nearly always lie over their site's form at +1 in HSE06, even with the Fermi level at the conduction edge.", "The film doesn't go back once this defect is undone, so its changes include a lasting rearrangement."], "nuclei": [{"nucleus": "²H of atom 174", "is": "a hydroxyl's H", "neighbours_(and_how_many_O_each_metal_has)": "nearest O at 0.972 and 1.89 Å; its O has Ga at 1.97 Å (4 O), Ga at 2.22 Å (5 O), Zn at 2.22 Å (5 O)", "C_Q_MHz": {"r²SCAN": 0.268, "LAK": 0.267, "HSE06": 0.271}, "η": {"r²SCAN": 0.06, "LAK": 0.06, "HSE06": 0.06}}, {"nucleus": "¹⁷O of atom 95", "is": "a hydroxyl's O", "neighbours_(and_how_many_O_each_metal_has)": "Ga at 1.97 Å (4 O), Ga at 2.22 Å (5 O), Zn at 2.22 Å (5 O); H at 0.972 Å", "from_the_defect_Å": 0.97, "in_the_perfect_film": "Ga at 1.82 Å (4 O), Ga at 1.87 Å (4 O), Ga at 2.07 Å (5 O)", "moved_from_there_Å": 2.06, "in_the_perfect_film_in_r²SCAN": {"C_Q_MHz": 5.75, "η": 0.17}, "C_Q_MHz": {"r²SCAN": -4.9, "LAK": -5.24, "HSE06": 4.94}, "η": {"r²SCAN": 0.99, "LAK": 0.89, "HSE06": 0.99}}, {"nucleus": "⁷¹Ga of atom 20", "is": "a metal with a share of the trapped electrons", "neighbours": "O at 1.84, 1.90 and 1.91 Å; nearest metal Ga at 2.44 Å", "from_the_defect_Å": 4.29, "in_the_perfect_film": "O at 1.80, 1.84, 1.87 and 1.88 Å; nearest metal Ga at 2.91 Å", "moved_from_there_Å": 0.32, "s_electrons_gained_in_r²SCAN": 0.11, "in_the_perfect_film_in_r²SCAN": {"C_Q_MHz": 13.5, "η": 0.27}, "C_Q_MHz": {"r²SCAN": -26.1, "LAK": -27.5, "HSE06": -27.4}, "η": {"r²SCAN": 0.05, "LAK": 0.04, "HSE06": 0.04}}, {"nucleus": "⁷¹Ga of atom 40", "is": "a metal with a share of the trapped electrons", "neighbours": "O at 1.97, 1.97, 2.04 and 2.08 Å; nearest metal Ga at 2.44 Å", "from_the_defect_Å": 2.24, "in_the_perfect_film": "O at 1.82, 1.82, 1.84 and 1.89 Å; nearest metal Ga at 2.91 Å", "moved_from_there_Å": 0.44, "s_electrons_gained_in_r²SCAN": 0.06, "in_the_perfect_film_in_r²SCAN": {"C_Q_MHz": -14.7, "η": 0.75}, "C_Q_MHz": {"r²SCAN": -23.3, "LAK": -24.6, "HSE06": -24.5}, "η": {"r²SCAN": 0.73, "LAK": 0.71, "HSE06": 0.71}}], "other_atoms_within_4_Å": {"columns": "the atom (and its neighbours), its distance from the defect in Å, C_Q in MHz in the perfect film in r²SCAN, the same here in r²SCAN, LAK and HSE06, and η here in r²SCAN", "rows": ["O 165 (Ga3) 1.89 5.53 4.40 4.10 4.60 0.45", "O 75 (Ga3) 2.26 4.48 4.79 4.41 5.05 0.52", "O 89 (Ga2Zn) 2.29 6.14 5.73 5.44 5.87 0.57", "Zn 67 (5 O, was 4 O) 2.50 23.2 21.9 22.5 21.9 0.52", "Ga 30 (5 O) 2.52 -6.8 -22.4 -22.6 -23.2 0.27", "Ga 28 (4 O) 2.66 -13.0 16.1 16.0 16.5 0.60", "Ga 33 (5 O) 3.12 -20.5 -17.1 -17.4 -18.0 0.51", "O 103 (Ga2Zn) 3.15 4.80 4.91 4.67 4.95 0.54", "O 160 (Ga3) 3.18 5.41 5.47 5.18 5.62 0.25", "O 153 (Ga3) 3.32 6.07 5.66 5.35 5.85 0.33", "Ga 32 (5 O, was 4 O) 3.32 27.0 9.8 9.9 10.2 0.44", "Ga 5 (4 O) 3.36 13.3 8.7 8.6 8.9 0.18", "O 79 (Ga2Zn) 3.43 4.85 5.38 4.96 5.60 0.35", "Ga 43 (5 O, was 4 O) 3.57 12.2 -9.4 -9.4 -9.7 0.61", "O 159 (Ga3Zn, was Ga2Zn) 3.60 4.01 1.83 1.76 -1.91 0.94", "O 84 (Ga3) 3.65 5.13 3.70 3.47 3.84 0.54", "O 127 (Ga2Zn) 3.74 -4.73 -4.86 -4.58 -5.04 0.60", "Ga 11 (4 O) 3.92 -19.2 -16.7 -16.6 -17.4 0.84", "Ga 14 (4 O) 3.95 -22.4 -20.7 -20.7 -21.7 0.83", "O 134 (Ga3, was Ga2) 3.96 4.56 5.22 4.82 5.43 0.45"]}, "run_times": ["r²SCAN ground state, with core levels and field gradients, in VASP, 2 runs (174 to 175 atoms): 527 to 747 s each on 16 vCPUs (AMD EPYC, Intel Xeon).", "LAK ground state, with core levels and field gradients, in VASP (175 atoms): 855 s on 16 vCPUs (AMD EPYC).", "HSE06 ground state, with core levels and field gradients, in VASP (175 atoms): 3,914 s on 16 vCPUs (Intel Xeon)."]}